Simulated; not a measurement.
{"formula": "CuInGeSe4", "space_group": "I-4", "property": "band gap", "method": {"name": "HSE06, without phonons or spin–orbit coupling, but for the values that name the coupling", "program": "dft", "known_error": "In our tests on 80 compounds of Cu or Ag, HSE06 missed the measured gap by 0.35 eV on average, and was usually too narrow."}, "values": {"band_gap_eV": 1.74, "gap_type": "direct", "valence_top_at": "Γ", "conduction_bottom_at": "Γ", "least_direct_gap_eV": 1.74, "band_gap_with_spin_orbit_eV": 1.68}, "measured": ["Measured on CuInGeSe4 (tetragonal): band gap 1.26 eV.", "Measured on CuInGeSe4 (tetragonal): band gap 1.23 eV."], "structure": {"cell": {"a": 5.744, "c": 10.655}, "sites": [["Cu", "2a", 0, 0, 0], ["In", "2b", 0, 0, 0.5], ["Ge", "2c", 0, 0.5, 0.25], ["Se", "8g", 0.2372, 0.232, 0.137]], "relaxed_in": "r²SCAN+rVV10", "starting_structure": "a calculated one from the Materials Project"}, "ground_state": {"method": "r²SCAN+rVV10", "program": "dft", "energy_above_hull_meV_per_atom": 0, "band_gap_eV": 1.04, "magnetic_order": "none"}, "notes_on_the_results": {"notes": ["The gap with spin–orbit coupling is HSE06's, less the 0.06 eV that the coupling takes from the gap in r²SCAN on this structure."]}, "run_times": {"this_property": ["HSE06 single point with band energies (7 atoms, 5×5×5 k-mesh, bands at 4 k-points): 36 s on 16 vCPUs (AMD EPYC).", "r²SCAN single point, 2 runs (7 atoms): 8 s (4×4×4 k-mesh) and 12 s (245 k-points) on 4 vCPUs (AMD EPYC).", "r²SCAN single point with band energies, 2 runs (7 atoms, 4×4×4 k-mesh): 7 s (bands at 3 k-points) and 14 s (bands at 62 k-points) on 4 vCPUs (AMD EPYC).", "r²SCAN+SOC single point with band energies (7 atoms, 4×4×4 k-mesh, with a search for the band edges over many further k-points): 15 s on 16 vCPUs (AMD EPYC).", "Together these used 16 vCPU-minutes.", "Of these, the runs added for a study of the band edges with spin–orbit coupling (methods run: r²SCAN, r²SCAN+SOC) used 6.7 vCPU-minutes.", "A calculation may also rest on runs that weren't added for it."]}}